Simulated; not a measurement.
{"formula": "Ba2Mn2Bi2O", "space_group": "P6_3/mmc", "property": "lattice thermal conductivity", "of": {"temperature_K": 600}, "method": {"name": "the phonons' Boltzmann equation with three-phonon, four-phonon and isotope scattering but none by spins, and wave-like tunnelling between branches, on forces from r²SCAN+rVV10", "program": "The DFT code, phono3py 4.13 and FourPhonon 1.3, with our own scripts for the force constants", "known_error": "In our test of r²SCAN near 300 K on 44 crystals that are bonded in three dimensions, it lay typically 13% above single crystals' measured values and 50% above polycrystals', and one in ten was off by a factor of 2. None of those was a metal or a magnet, or held hydrogen."}, "notes": ["The conductivity is a mean over directions, for the perfect lattice as it is at 0 K, whether or not that survives to this temperature.", "The strongest bonds set the cubic forces' share, which says little of a loosely held atom.", "The carriers' medians are weighted by the heat that each mode carries, and that of the free path needn't be the product of the other two. These medians follow whichever modes still carry the heat, so more scattering can raise them.", "Branches are counted from the lowest at each wavevector.", "The phonons' mesh has 507 wavevectors, and a listed mode's share of the heat is that of all its equivalent wavevectors together. The modes nearest Γ also stand for the longer waves that the mesh misses, so their shares, and those of the lowest frequencies, depend on the mesh. The four-phonon rates are sampled at random, so the lifetime and share of a mode that is scattered mostly that way can be far off.", "Tunnelling between branches is in the conductivity, and is left out of the shares of the heat and of the medians.", "The grains' walls are taken to scatter every phonon. The values by axis within one grain have the bulk crystal's tunnelling.", "An element's sites are numbered in the order in which the structure lists them.", "The heat capacity and the diffusivity too are the vibrations' alone.", "Wavevectors q are in the reciprocal axes of the conventional cell.", "The vibrations are calculated without spin–orbit coupling, which can shift them with such heavy atoms.", "The remaining notes are on the crystal's structure and ground state.", "Without spin–orbit coupling, the gap in r²SCAN+rVV10 of a compound of Pb, Bi or Po can be far wider than the real one, as it is in PbTe and Bi₂Te₃.", "With spin–orbit coupling a gap in r²SCAN+rVV10 is usually too narrow, so it needn't be nearer the real one than the gap without.", "r²SCAN+rVV10 can choose the wrong magnetic order, or give one to a crystal that really has none."], "caution": "Some of these results are doubtful; see the notes after them.", "values": {"conductivity_W_per_m_K": 1.6, "conductivity_by_axis_W_per_m_K": {"a": 1.7, "b": 1.7, "c": 1.5}, "isotopically_pure_conductivity_W_per_m_K": 1.7, "conductivity_in_100_nm_grains_W_per_m_K": 1.3, "conductivity_by_axis_within_one_100_nm_grain_W_per_m_K": {"a": 1.4, "b": 1.4, "c": 1.2}, "frequency_below_which_heat_is_carried_in_100_nm_grains_cm-1": {"50%": 48, "90%": 73}, "percent_of_heat_by_the_lowest_three_branches_in_100_nm_grains": 37, "lattice_thermal_diffusivity_mm2_per_s": 1.1, "isochoric_heat_capacity_MJ_per_m3_K": 1.44, "heat_carriers": {"median_free_path_nm": 16, "median_speed_km_per_s": 1.6, "median_lifetime_ps": 11, "percent_of_heat_capacity_that_carries_half_the_heat": 1.9}, "frequency_below_which_heat_is_carried_cm-1": {"50%": 42, "90%": 69}, "percent_of_heat_by_frequency_cm-1": {"0 to 20": 14, "20 to 30": 23, "30 to 40": 11, "40 to 50": 13, "50 to 60": 21, "60 to 70": 10, "70 to 80": 4, "80 to 90": 2, "over 90": 3}, "percent_of_heat_by_branch": {"1": 16, "2": 10, "3": 19, "4": 5, "5": 10, "6": 7, "7 to 42": 33}, "modes_that_carry_the_most_heat": [{"branch": 3, "at": "q = (1/13, 0, 0)", "equivalent_wavevectors": 6, "frequency_cm-1": 21, "speed_km_per_s": 3.3, "lifetime_ps": 49, "percent_of_heat": 7.9}, {"branch": 1, "at": "q = (1/13, 0, 1/3)", "equivalent_wavevectors": 12, "frequency_cm-1": 15, "speed_km_per_s": 1.8, "lifetime_ps": 53, "percent_of_heat": 4.3}, {"branch": 5, "at": "q = (1/13, 0, 1/3)", "equivalent_wavevectors": 12, "frequency_cm-1": 29, "speed_km_per_s": 3.2, "lifetime_ps": 13, "percent_of_heat": 3.4}, {"branch": 1, "at": "q = (1/13, 0, 0)", "equivalent_wavevectors": 6, "frequency_cm-1": 11, "speed_km_per_s": 1.7, "lifetime_ps": 69, "percent_of_heat": 3.1}, {"branch": 3, "at": "q = (0, 0, 1/3)", "equivalent_wavevectors": 2, "frequency_cm-1": 18, "speed_km_per_s": 3.1, "lifetime_ps": 56, "percent_of_heat": 2.8}, {"branch": 9, "at": "q = (2/13, 1/13, 1/3)", "equivalent_wavevectors": 24, "frequency_cm-1": 59, "speed_km_per_s": 2.1, "lifetime_ps": 12, "percent_of_heat": 2.1}, {"branch": 2, "at": "q = (1/13, 0, 1/3)", "equivalent_wavevectors": 12, "frequency_cm-1": 17, "speed_km_per_s": 2.0, "lifetime_ps": 18, "percent_of_heat": 1.8}, {"branch": 3, "at": "q = (1/13, 0, 1/3)", "equivalent_wavevectors": 12, "frequency_cm-1": 24, "speed_km_per_s": 1.9, "lifetime_ps": 22, "percent_of_heat": 1.4}], "heat_capacity_weighted_anharmonic_linewidth_percent_of_frequency": 3.3, "that_linewidth_without_four_phonon_scattering_percent": 1.5, "cubic_forces_at_classical_thermal_displacements_percent_of_harmonic": 30, "four_phonon_percent_of_heat_carrying_phonons_scattering": 18, "tunnelling_percent_of_conductivity": 8}, "structure": {"cell": {"a": 4.787, "c": 19.991}, "sites": [["Ba", "2a", 0, 0, 0], ["Ba", "2b", 0, 0, 0.25], ["Mn", "4f", "1/3", "2/3", 0.1522], ["Bi", "4f", "1/3", "2/3", 0.6137], ["O", "2c", "1/3", "2/3", 0.25]], "relaxed_in": "r²SCAN+rVV10", "starting_structure": "a measured one from the Crystallography Open Database"}, "ground_state": {"method": "r²SCAN+rVV10", "program": "dft", "energy_above_hull_meV_per_atom": 0, "magnetic_order": "antiferromagnetic"}, "notes_on_the_results": {"notes": ["The force constants were fitted to the forces in 28 randomly displaced supercells, without the long-range forces of Born charges, which couldn't be calculated.", "The forces are those of the antiferromagnetic state that was calculated, at 0 K. Its spins then have less symmetry than the crystal, so the fit averages the force constants over their domains, and misses the harmonic forces by 1.6%. Heat that the spins carry is left out, and so is their scattering of phonons. That scattering would lower the lattice's part, above all where the spins are disordered. In our test at 300 K, MnF₂, MnO and MnTe, and NiO and Fe₂O₃ with a U, came out at 0.7 to 1.4 times their measured conductivities, but Cr₂O₃ at 3.4 times.", "The conductivity would be 40% higher without four-phonon scattering, and unchanged in the relaxation-time approximation. The rise without four-phonon scattering is more than those collisions' share suggests, partly since it rests on modes with little other scattering, which are sampled coarsely.", "Our own correction for the longest sound waves, which phono3py's mesh samples poorly, gives 10% of the conductivity.", "Tunnelling isn't calculated again for the mean values without four-phonon scattering, with one isotope of each element and in grains, but is held at 0.13 W/(m K).", "By the fitted force constants, the lowest optical mode at Γ is 33 cm⁻¹, moving the atoms mostly perpendicular to c, with 52% of its kinetic energy on Bi, 28% on Ba (28% on Ba2) and 17% on Mn; and the lowest mode of the waves that double the cell, at A, is 18 cm⁻¹, moving the atoms mostly perpendicular to c, with 52% of its kinetic energy on Bi, 33% on Ba (18% on Ba2 and 15% on Ba1) and 14% on Mn. Under 40 cm⁻¹ the fit can be off by tens of cm⁻¹, and can hide a weak instability.", "A separate calculation of its harmonic spectrum, by frozen waves, found no imaginary mode at its own wavevectors.", "The remaining notes are on the crystal's structure and ground state.", "In its magnetic order, a distortion strains the crystal by up to 0.4% and shifts atoms by up to 0.02 Å, which is averaged out in the structure that is given.", "The ground state's band edges weren't searched for again with spin–orbit coupling, so its gap with that may be too wide."]}, "run_times": {"this_property": ["Drawing of randomly displaced supercells: 1 s on 4 vCPUs (Intel Xeon).", "r²SCAN+rVV10 single point, 32 runs (spin-polarised): from 52 s (112 atoms, 2 k-points) to 5.7 min (140 atoms, 2×2×2 k-mesh) on 16 vCPUs (AMD EPYC), summing to 63 min.", "PBEsol+U single point (28 atoms, 18 k-points, spin-polarised): 37 s on 4 vCPUs (AMD EPYC).", "PBEsol+U single point, 2 runs (28 atoms, spin-polarised): 26 s (48 k-points) and 28 s (64 k-points) on 16 vCPUs (AMD EPYC).", "PBEsol+U relaxation (28 atoms, 24 k-points, spin-polarised, 5 steps): 29 s on 16 vCPUs (AMD EPYC).", "PBEsol+U single point with band energies, 2 runs (28 atoms, 48 k-points, spin-polarised): 36 s (bands at 15 k-points) and 87 s (bands at 57 k-points) on 16 vCPUs (AMD EPYC).", "PBEsol+U DFPT permittivity and Born charges with their ground state, 2 runs (28 atoms, spin-polarised): 20 min (30 k-points, 144-point k-mesh for the field's response in a reduced basis) and 53 min (120 k-points) on 32 vCPUs (AMD EPYC).", "phono3py and FourPhonon, phonon Boltzmann transport with three-phonon scattering and randomly sampled four-phonon processes, after a fit of force constants to given forces (14 atoms, 507 three-phonon q-points): 2.2 min on 16 vCPUs (AMD EPYC).", "Together these used 57 vCPU-hours."]}}